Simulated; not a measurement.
{"formula": "CaSeO3", "space_group": "P2_1/c", "property": "electric field gradients and quadrupole couplings", "method": {"name": "r²SCAN+rVV10", "program": "dft", "known_error": "In our tests on 74 crystals, 83 quadrupole couplings of various elements lay typically 10% from the measured ones, and within 25% four times in five, though small ones can be far off."}, "notes": ["The gradients are for atoms at rest. Vzz is the tensor's principal value of largest size. A coupling is the size of eQVzz/h, for the isotope's tabulated quadrupole moment Q (Stone, IAEA, INDC(NDS)-0833, 2021). A site's number counts its element's sites in the structure's order.", "The remaining notes are on the crystal's structure and ground state.", "A crystal with this formula and space group has been made, but this one began from another, predicted structure, and needn't have the same arrangement of atoms.", "The gap in r²SCAN+rVV10 is typically 20 to 30% too narrow, by our tests."], "values": {"sites": {"Ca": {"Vzz_1e21_V_per_m2": 3.43, "asymmetry": 0.39, "isotope": "43Ca", "quadrupole_coupling_size_MHz": 3.38, "highest_NQR_line_MHz": 0.713}, "Se": {"Vzz_1e21_V_per_m2": -36.8, "asymmetry": 0.12}, "O1": {"Vzz_1e21_V_per_m2": 13.1, "asymmetry": 0.11, "Vzz_axis": "towards a neighbouring Se", "isotope": "17O", "quadrupole_coupling_size_MHz": 8.09, "highest_NQR_line_MHz": 2.42}, "O2": {"Vzz_1e21_V_per_m2": 13.4, "asymmetry": 0.18, "Vzz_axis": "towards a neighbouring Se", "isotope": "17O", "quadrupole_coupling_size_MHz": 8.28, "highest_NQR_line_MHz": 2.47}, "O3": {"Vzz_1e21_V_per_m2": 13.4, "asymmetry": 0.16, "Vzz_axis": "towards a neighbouring Se", "isotope": "17O", "quadrupole_coupling_size_MHz": 8.32, "highest_NQR_line_MHz": 2.48}}}, "structure": {"cell": {"a": 6.287, "b": 6.371, "c": 8.251, "beta": 101.25}, "sites": [["Ca", "4e", 0.0617, 0.1574, 0.2021], ["Se", "4e", 0.3189, 0.6593, 0.0987], ["O", "4e", 0.0952, 0.6761, 0.5817], ["O", "4e", 0.2399, 0.0254, 0.7241], ["O", "4e", 0.2611, 0.5565, 0.9071]], "relaxed_in": "r²SCAN+rVV10", "starting_structure": "a calculated one from the Alexandria database"}, "ground_state": {"method": "r²SCAN+rVV10", "program": "dft", "energy_above_hull_meV_per_atom": 57, "magnetic_order": "none"}, "notes_on_the_results": {"notes": ["By Löwdin's projections, O1's p orbital along the axis of Vzz holds 1.42 electrons, and the two across it 1.79 each on average; O2's p orbital along the axis of Vzz holds 1.41 electrons, and the two across it 1.79 each on average; O3's p orbital along the axis of Vzz holds 1.41 electrons, and the two across it 1.80 each on average. These counts move charge from anions to cations, so they compare only between sites with like neighbours, and to about 0.03 electron. In our tests such counts followed large changes of a gradient, but not always those of about 10%.", "The remaining notes are on the crystal's structure and ground state.", "The crystal lies 57 meV per atom above another structure of this formula, one from the Materials Project in space group P2_1/c too but with its atoms arranged differently."]}, "run_times": {"this_property": ["r²SCAN+rVV10 single point with electric field gradients (20 atoms, 120 k-points): 10 s on 16 vCPUs (AMD EPYC).", "r²SCAN+rVV10 single point (20 atoms, 120 k-points): 21 s on 16 vCPUs (AMD EPYC).", "Together these used 8.3 vCPU-minutes."]}}